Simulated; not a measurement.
{"formula": "NbWIr6", "space_group": "P-6m2", "property": "orbital make-up of the electronic states", "method": {"name": "r²SCAN, with Löwdin's projections of the states", "program": "our DFT code", "known_error": "In our tests on 61 crystals, our DFT code and VASP agreed within 0.05 eV on a centre and 1 point on a share nine times in ten, but another choice of orbitals often changes a share by 10 to 60% of itself, and typically moves a centre by 0.1 eV, or by 0.3 for an early metal's d and 0.7 for a metal's p."}, "notes": ["Our DFT code projects the states on free atoms' orbitals, made orthogonal by Löwdin's method, and our own script averages over energy, so counts and shares are approximate.", "A shell's centre is the mean energy of the middle 80% of its filled states, over all its element's atoms, and its marks are the means around their 10% and 90% points. Its count includes its share of the bonds, so a formally empty shell has one too.", "Energies are from the Fermi level, and states are counted down to −12 eV, or −17 for Nb 4d and W 5d. A shell may have gaps between its marks, so its centre is a mean and needn't be a level. Weight in a distant band can pull a mark far out, and the centre too.", "Densities of states are of both spins, and are converged to about 5%, except beside narrow peaks and in dips. Those at the Fermi level are averaged over about 0.1 eV, so beside a steep edge they take in its tail.", "The rest of the states lies in shells that aren't named, such as most elements' outer s, or in no orbital, as between the atoms. Most metals' empty p shells aren't projected on, so their neighbours' counts and shares take in part of that weight.", "These states are calculated without spin–orbit coupling, which would split Ir 5d and W 5d."], "values": {"filled_shells": {"Nb 4d": {"electrons_per_atom": 4.2, "centre_eV": -3.76, "lower_mark_eV": -6.9, "upper_mark_eV": -1.3}, "W 5d": {"electrons_per_atom": 4.8, "centre_eV": -3.91, "lower_mark_eV": -7.0, "upper_mark_eV": -1.3}, "Ir 5d": {"electrons_per_atom": 7.8, "centre_eV": -3.96, "lower_mark_eV": -6.7, "upper_mark_eV": -1.4}}, "states_at_the_fermi_level_per_eV_per_atom": 0.44, "mean_states_per_eV_per_atom_in_ranges_from_the_fermi_level": {"−1.5 to 0 eV": 0.65, "−0.3 to 0 eV": 0.38, "0 to 0.3 eV": 0.47, "0 to 1.5 eV": 0.77}, "shares_at_the_fermi_level_percent": {"Ir 5d": 73, "W 5d": 12, "Nb 4d": 6, "the rest": 8}, "states_at_the_fermi_level_per_eV_per_atom_of_its_element": {"Nb 4d": 0.21, "W 5d": 0.43, "Ir 5d": 0.43}}, "structure": {"cell": {"a": 5.53, "c": 4.418}, "sites": [["Nb", "1a", 0, 0, 0], ["W", "1d", "1/3", "2/3", 0.5], ["Ir", "3j", 0.5, 0.5, 0], ["Ir", "3k", 0.8303, 0.1697, 0.5]], "relaxed_in": "r²SCAN", "starting_structure": "a calculated one from the Open Quantum Materials Database"}, "ground_state": {"method": "r²SCAN", "program": "our DFT code", "energy_above_hull_meV_per_atom": 0, "magnetic_order": "none"}, "notes_on_the_results": {"notes": ["Within 1.5 eV of the Fermi level the density of states, per eV and atom and averaged over about 0.1 eV, is highest (1.35) at −1.45 eV. Within 1.5 eV of the Fermi level it is lowest (0.35) at −0.55 eV."]}, "run_times": {"this_property": ["Our DFT code, r²SCAN single point with density of states (8 atoms, 8×8×8 k-mesh, 2,940-point k-mesh for the density of states): 67 s on 4 vCPUs (AMD EPYC)."]}}